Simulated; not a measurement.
{"formula": "SrV2O6", "space_group": "C2/c", "property": "infrared spectrum", "method": {"name": "r²SCAN, from the harmonic vibrations at Γ and the Born charges", "program": "dft", "known_error": "In our tests of r²SCAN on 200 measured infrared and Raman lines of 41 crystals, half of the frequencies were within 1.6% and nine in ten within 7%, soft ones worst, but no intensity was compared with a measurement."}, "notes": ["By symmetry, the optical modes are 13Ag + 14Bg, seen in Raman spectra alone; and 12Au + 12Bu, seen in infrared spectra alone.", "Only a few kinds of bond are examined in naming a mode's motion, so it may also stretch others.", "The lines are at their harmonic, transverse frequencies. Stability away from Γ wasn't calculated. Intensities are areas, averaged over directions and for a mole of the formula as it's written. A relative one has the largest as 100, and is null where symmetry forbids the line. Brackets give the direction of the field that is absorbed. Only the main shares of the kinetic energy are given.", "The remaining notes are on the crystal's structure and ground state.", "In our tests on thirteen oxides of pentavalent V, the gap in r²SCAN was from 13% narrower than the measured one to 30% wider, and more often wider."], "caution": "Some of these results are doubtful; see the notes after them.", "values": {"infrared_active_lines": 24, "strongest_line_cm-1": 657, "its_intensity_km_per_mol": 4439, "total_intensity_km_per_mol": 8704, "highest_polar_longitudinal_frequency_cm-1": 1034, "lines": [{"frequency_cm-1": 22, "symmetry": "Bg", "relative_intensity": null, "raman_active": true, "kinetic_energy": "V 48%, O 46%"}, {"frequency_cm-1": 59, "symmetry": "Ag", "relative_intensity": null, "raman_active": true, "kinetic_energy": "O 49%, V 49%"}, {"frequency_cm-1": 63, "symmetry": "Au (∥ b)", "relative_intensity": 0, "raman_active": false, "kinetic_energy": "O 55%, Sr 26%, V 19%"}, {"frequency_cm-1": 65, "symmetry": "Bu (⊥ b)", "relative_intensity": 0, "raman_active": false, "kinetic_energy": "O 79%"}, {"frequency_cm-1": 74, "symmetry": "Bg", "relative_intensity": null, "raman_active": true, "kinetic_energy": "Sr 56%, O 35%"}, {"frequency_cm-1": 82, "symmetry": "Bu (⊥ b)", "relative_intensity": 0, "raman_active": false, "kinetic_energy": "O 62%, Sr 26%"}, {"frequency_cm-1": 83, "symmetry": "Ag", "relative_intensity": null, "raman_active": true, "kinetic_energy": "Sr 38%, O 33%, V 29%"}, {"frequency_cm-1": 90, "symmetry": "Ag", "relative_intensity": null, "raman_active": true, "kinetic_energy": "O 90%"}, {"frequency_cm-1": 118, "symmetry": "Bg", "relative_intensity": null, "raman_active": true, "kinetic_energy": "Sr 79%, O 16%"}, {"frequency_cm-1": 118, "symmetry": "Ag", "relative_intensity": null, "raman_active": true, "kinetic_energy": "O 51%, V 31%, Sr 18%"}, {"frequency_cm-1": 142, "symmetry": "Bu (⊥ b)", "relative_intensity": 1, "raman_active": false, "kinetic_energy": "Sr 51%, O 30%, V 18%"}, {"frequency_cm-1": 154, "symmetry": "Au (∥ b)", "relative_intensity": 1, "raman_active": false, "kinetic_energy": "O 70%, Sr 18%"}, {"frequency_cm-1": 167, "symmetry": "Bg", "relative_intensity": null, "raman_active": true, "kinetic_energy": "O 72%, Sr 18%"}, {"frequency_cm-1": 191, "symmetry": "Au (∥ b)", "relative_intensity": 0, "raman_active": false, "kinetic_energy": "O 57%, V 32%"}, {"frequency_cm-1": 194, "symmetry": "Bg", "relative_intensity": null, "raman_active": true, "kinetic_energy": "O 50%, V 31%, Sr 19%"}, {"frequency_cm-1": 200, "symmetry": "Bu (⊥ b)", "relative_intensity": 3, "raman_active": false, "kinetic_energy": "O 60%, Sr 35%"}, {"frequency_cm-1": 204, "symmetry": "Ag", "relative_intensity": null, "raman_active": true, "kinetic_energy": "O 54%, Sr 35%"}, {"frequency_cm-1": 228, "symmetry": "Bu (⊥ b)", "relative_intensity": 0, "raman_active": false, "kinetic_energy": "O 48%, V 46%"}, {"frequency_cm-1": 231, "symmetry": "Bg", "relative_intensity": null, "raman_active": true, "kinetic_energy": "O 64%, V 23%"}, {"frequency_cm-1": 235, "symmetry": "Au (∥ b)", "relative_intensity": 0, "raman_active": false, "kinetic_energy": "O 83%"}, {"frequency_cm-1": 243, "symmetry": "Au (∥ b)", "relative_intensity": 1, "raman_active": false, "kinetic_energy": "O 68%, V 23%"}, {"frequency_cm-1": 245, "symmetry": "Ag", "relative_intensity": null, "raman_active": true, "kinetic_energy": "O 57%, V 42%"}, {"frequency_cm-1": 246, "symmetry": "Bg", "relative_intensity": null, "raman_active": true, "kinetic_energy": "O 87%"}, {"frequency_cm-1": 283, "symmetry": "Bu (⊥ b)", "relative_intensity": 1, "raman_active": false, "kinetic_energy": "O 92%"}, {"frequency_cm-1": 284, "symmetry": "Ag", "relative_intensity": null, "raman_active": true, "kinetic_energy": "O 98%"}, {"frequency_cm-1": 309, "symmetry": "Bg", "relative_intensity": null, "raman_active": true, "kinetic_energy": "O 89%"}, {"frequency_cm-1": 330, "symmetry": "Au (∥ b)", "relative_intensity": 0, "raman_active": false, "kinetic_energy": "O 89%"}, {"frequency_cm-1": 338, "symmetry": "Bu (⊥ b)", "relative_intensity": 4, "raman_active": false, "kinetic_energy": "O 79%, V 20%"}, {"frequency_cm-1": 352, "symmetry": "Au (∥ b)", "relative_intensity": 0, "raman_active": false, "kinetic_energy": "O 88%"}, {"frequency_cm-1": 356, "symmetry": "Ag", "relative_intensity": null, "raman_active": true, "kinetic_energy": "O 81%, V 18%"}, {"frequency_cm-1": 359, "symmetry": "Bg", "relative_intensity": null, "raman_active": true, "kinetic_energy": "O 87%"}, {"frequency_cm-1": 369, "symmetry": "Bu (⊥ b)", "relative_intensity": 0, "raman_active": false, "kinetic_energy": "O 93%"}, {"frequency_cm-1": 378, "symmetry": "Ag", "relative_intensity": null, "raman_active": true, "kinetic_energy": "O 91%"}, {"frequency_cm-1": 386, "symmetry": "Bg", "relative_intensity": null, "raman_active": true, "kinetic_energy": "O 90%"}, {"frequency_cm-1": 411, "symmetry": "Au (∥ b)", "relative_intensity": 1, "raman_active": false, "kinetic_energy": "O 89%"}, {"frequency_cm-1": 506, "symmetry": "Bu (⊥ b)", "relative_intensity": 1, "raman_active": false, "kinetic_energy": "O 65%, V 35%"}, {"frequency_cm-1": 532, "symmetry": "Ag", "relative_intensity": null, "raman_active": true, "kinetic_energy": "O 70%, V 30%"}, {"frequency_cm-1": 587, "symmetry": "Au (∥ b)", "relative_intensity": 0, "raman_active": false, "kinetic_energy": "V 71%, O 29%", "motion": "stretches V–O"}, {"frequency_cm-1": 588, "symmetry": "Bg", "relative_intensity": null, "raman_active": true, "kinetic_energy": "V 71%, O 29%"}, {"frequency_cm-1": 657, "symmetry": "Bu (⊥ b)", "relative_intensity": 100, "raman_active": false, "kinetic_energy": "O 79%, V 21%", "motion": "stretches V–O"}, {"frequency_cm-1": 661, "symmetry": "Ag", "relative_intensity": null, "raman_active": true, "kinetic_energy": "O 79%, V 21%", "motion": "stretches V–O"}, {"frequency_cm-1": 824, "symmetry": "Au (∥ b)", "relative_intensity": 10, "raman_active": false, "kinetic_energy": "O 71%, V 29%", "motion": "stretches V–O"}, {"frequency_cm-1": 832, "symmetry": "Bg", "relative_intensity": null, "raman_active": true, "kinetic_energy": "O 69%, V 31%", "motion": "stretches V–O"}, {"frequency_cm-1": 885, "symmetry": "Bu (⊥ b)", "relative_intensity": 34, "raman_active": false, "kinetic_energy": "O 69%, V 31%", "motion": "stretches V–O"}, {"frequency_cm-1": 913, "symmetry": "Au (∥ b)", "relative_intensity": 17, "raman_active": false, "kinetic_energy": "O 82%, V 18%", "motion": "stretches V–O"}, {"frequency_cm-1": 918, "symmetry": "Bg", "relative_intensity": null, "raman_active": true, "kinetic_energy": "O 83%, V 17%", "motion": "stretches V–O"}, {"frequency_cm-1": 919, "symmetry": "Ag", "relative_intensity": null, "raman_active": true, "kinetic_energy": "O 67%, V 33%", "motion": "stretches V–O"}, {"frequency_cm-1": 956, "symmetry": "Bg", "relative_intensity": null, "raman_active": true, "kinetic_energy": "O 83%, V 17%", "motion": "stretches V–O"}, {"frequency_cm-1": 959, "symmetry": "Au (∥ b)", "relative_intensity": 17, "raman_active": false, "kinetic_energy": "O 85%", "motion": "stretches V–O"}, {"frequency_cm-1": 983, "symmetry": "Bu (⊥ b)", "relative_intensity": 1, "raman_active": false, "kinetic_energy": "O 78%, V 22%", "motion": "stretches V–O"}, {"frequency_cm-1": 986, "symmetry": "Ag", "relative_intensity": null, "raman_active": true, "kinetic_energy": "O 80%, V 20%", "motion": "stretches V–O"}]}, "structure": {"cell": {"a": 10.845, "b": 10.483, "c": 5.916, "beta": 109.01}, "sites": [["Sr", "4e", 0, 0.1231, 0.25], ["V", "8f", 0.2013, 0.4263, 0.2308], ["O", "8f", 0.1366, 0.0597, 0.6651], ["O", "8f", 0.1408, 0.4942, 0.45], ["O", "8f", 0.1598, 0.2757, 0.2019]], "relaxed_in": "r²SCAN", "starting_structure": "a calculated one from the Alexandria database"}, "ground_state": {"method": "r²SCAN", "program": "dft", "energy_above_hull_meV_per_atom": 22, "magnetic_order": "none"}, "notes_on_the_results": {"notes": ["The Born charges, as means over directions and each element's atoms, are 2.83 for Sr, 3.98 for V and −1.80 for O. A line's dipole needn't follow from the mean Born charges, since their principal values run from 2.20 to 3.30 for Sr, from 2.87 to 5.49 for V and from −5.46 to −0.41 for O.", "The lowest vibration at Γ, at 22 cm⁻¹, is too near zero to tell whether the crystal would distort.", "The remaining notes are on the crystal's structure and ground state.", "The crystal lies 22 meV per atom above another structure of this formula, a measured one (COD 1540209) in space group Pnma."]}, "run_times": {"this_property": ["r²SCAN DFPT Γ-point phonons, permittivity and Born charges with their ground state (18 atoms, 36 k-points, further k-points of its own for the field's response): 37 s on 16 vCPUs (AMD EPYC)."]}}